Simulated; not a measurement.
{"formula": "Mg2Au8Zn", "space_group": "Immm", "property": "plasma frequency and Fermi velocity", "method": {"name": "r²SCAN", "program": "The DFT code and BoltzTraP2 26.3.1", "known_error": "In our tests on 28 metals, its plasma frequencies missed the measured ones by 13% in the median and were mostly too high, most of all in the magnets Fe and FeSn, at 1.7 and 2.6 times the measured."}, "notes": ["BoltzTraP2 interpolated the bands from 454 irreducible k-points. The sums over the Fermi surface are at 300 K, without spin–orbit coupling. The plasma frequency is Drude's, unscreened. All electrons are taken to have one mean free path λ, which isn't calculated. Correlations that make electrons heavier are left out."], "structure": {"cell": {"a": 4.55, "b": 6.298, "c": 13.462}, "sites": [["Mg", "4i", 0, 0, 0.1916], ["Au", "4g", 0, 0.2329, 0], ["Au", "4j", 0.5, 0, 0.3217], ["Au", "8l", 0, 0.2764, 0.3634], ["Zn", "2c", 0.5, 0.5, 0]], "relaxed_in": "r²SCAN", "starting_structure": "a calculated one from the Alexandria database"}, "values": {"plasma_frequency_eV": 6.06, "rms_fermi_velocity_1e5_m_per_s": 10.1, "resistivity_times_mean_free_path_1e-16_ohm_m2": 14.5, "lowest_plasma_frequency_eV": 5.16, "highest_plasma_frequency_eV": 6.8, "resistivity_times_mean_free_path_along_best_axis_1e-16_ohm_m2": 12.0, "resistivity_times_mean_free_path_along_worst_axis_1e-16_ohm_m2": 18.8}, "ground_state": {"method": "r²SCAN", "program": "dft", "energy_above_hull_meV_per_atom": 31, "magnetic_order": "none"}, "notes_on_the_results": {"notes": ["The plasma frequency is 6.80 eV along a, 6.09 along b and 5.16 along c, with a root mean square of 6.06. On their own k-mesh, these sums have 0.24 states per eV and atom at the Fermi level.", "The resistivity times λ is 12.0 × 10⁻¹⁶ Ω m² along a, 14.2 along b and 18.8 along c, with a harmonic mean of 14.5."]}, "run_times": {"this_property": ["r²SCAN single point with band energies, 5 runs (11 atoms, 240 k-points): from 8 s (bands at 77 k-points) to 24 s (bands at 320 k-points) on 16 vCPUs (AMD EPYC), summing to 80 s.", "BoltzTraP2, band interpolation and Boltzmann transport, 3 runs (11 atoms, 5 bands): from 10 s (77 irreducible k-points) to 12 s (454 irreducible k-points) on 4 vCPUs (AMD EPYC), summing to 33 s.", "Together these used 24 vCPU-minutes."]}}